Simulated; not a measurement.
{"formula": "GdZnAsO", "space_group": "P4/nmm", "property": "surface energy and band edges", "of": {"face": "(0 0 1)", "terminations": ["As, with 2 Zn at 1.59 Å beneath it as cut", "Gd, with 2 O at 1.13 Å beneath it as cut"]}, "method": {"name": "r²SCAN on a slab", "program": "dft"}, "notes": ["The cut breaks 25.4 Gd–As (3.30 Å) bonds per nm², for the two new faces together.", "The slab's two sides differ, so its energy and stress are their means, and any pair of numbers is in the order of the terminations.", "The slab is bare and stoichiometric. A learned potential (PET-OMat, with Tb for Gd) chose its cut.", "The remaining notes are on the crystal's structure and ground state.", "The gap in r²SCAN is typically 20 to 30% too narrow, by our tests.", "r²SCAN can choose the wrong magnetic order, or give one to a crystal that really has none."], "caution": "Some of these results are doubtful; see the notes after them.", "values": {"mean_surface_energy_J_per_m2": null, "ionisation_energy_eV": null, "electron_affinity_eV": null}, "structure": {"origin_choice": 2, "cell": {"a": 3.967, "c": 8.923}, "sites": [["Gd", "2c", 0.25, 0.25, 0.3738], ["Zn", "2a", 0.75, 0.25, 0], ["As", "2c", 0.25, 0.25, 0.822], ["O", "2b", 0.75, 0.25, 0.5]], "relaxed_in": "r²SCAN", "starting_structure": "a calculated one from the Materials Project", "slab": {"atoms": 24, "thickness_A": 26.8, "surface_cell": {"a": 3.97, "b": 3.97, "gamma": 90.0}}}, "ground_state": {"method": "r²SCAN", "program": "dft", "energy_above_hull_meV_per_atom": 0, "magnetic_order": "antiferromagnetic"}, "notes_on_the_results": {"notes": ["As cut, the slab has an electric field inside, from a polar cut or from charge that passes between its sides, and it wasn't relaxed. Another termination of this face needn't have one. Such a field tilts a slab's levels, and makes its energy depend on its thickness. So its figures are unreliable, and none is given as a value."], "on_the_method": {"known_error": "None applies, since it gives no value."}}, "run_times": {"this_property": ["The learned potential PET-OMat, first guess at the structure, which DFT may not use (8 atoms): 10 s on 4 vCPUs (AMD EPYC).", "The learned potential PET-OMat, screening and relaxations of candidate slabs, 3 runs (at most 96 atoms): from 36 s (1 face) to 4.0 min (12 faces) on 16 vCPUs (AMD EPYC), summing to 5.6 min.", "r²SCAN relaxation in a fixed cell, 9 runs (spin-polarised, cell with vacuum): from 32 s (32 atoms, 9 k-points, 6 steps) to 2.4 min (48 atoms, 49 k-points, 3 steps) on 16 vCPUs, summing to 11 min.", "r²SCAN single point, 13 runs (spin-polarised): from 23 s (8 atoms, 1,568 k-points) to 4.1 min (48 atoms, 100 k-points, cell with vacuum) on 16 vCPUs (AMD EPYC), summing to 13 min.", "r²SCAN single point, 7 runs (spin-polarised): from 15 s (8 atoms, 108 k-points) to 95 s (24 atoms, 36 k-points, cell with vacuum) on 4 vCPUs (AMD EPYC), summing to 5.3 min.", "r²SCAN single point with band energies, 4 runs (spin-polarised, cell with vacuum): from 2.1 min (40 atoms, 18 k-points, bands at 21 k-points) to 4.8 min (48 atoms, 100 k-points, bands at 28 k-points) on 16 vCPUs (AMD EPYC), summing to 13 min.", "r²SCAN single point with band energies (8 atoms, 64 k-points, bands at 1 k-point, spin-polarised): 12 s on 4 vCPUs (AMD EPYC).", "HSE06 single point with band energies (8 atoms, 64 k-points, bands at 1 k-point, spin-polarised): 40 s on 16 vCPUs (AMD EPYC).", "PBEsol+U single point (8 atoms, 16 k-points, spin-polarised): 7 s on 4 vCPUs (AMD EPYC).", "HSE06 single point (8 atoms, 64 k-points, spin-polarised): 49 s on 16 vCPUs (AMD EPYC).", "HSE06 single point, 4 runs (spin-polarised, cell with vacuum): from 2.3 min (24 atoms, 8 k-points) to 7.6 min (32 atoms, 16 k-points) on 16 vCPUs (AMD EPYC), summing to 17 min.", "Together these used 17 vCPU-hours.", "These runs were for 5 cuts of its faces together."]}}